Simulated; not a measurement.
{"formula": "CaMg3O4", "space_group": "Pmmm", "property": "lattice thermal conductivity", "of": {"temperature_K": 300}, "method": {"name": "the phonons' Boltzmann equation with three-phonon, four-phonon and isotope scattering, and wave-like tunnelling between branches, on forces from r²SCAN", "program": "The DFT code, phono3py 4.13 and FourPhonon 1.3, with our own scripts for the force constants", "known_error": "In our test of r²SCAN near 300 K on 44 crystals that are bonded in three dimensions, it lay typically 13% above single crystals' measured values and 50% above polycrystals', and one in ten was off by a factor of 2."}, "notes": ["Ca and Mg are ordered here on sites with like surroundings, over which a real sample may mix them at random. The conductivity is the ordered model's. Scattering by disorder is left out, so the disordered alloy's may be several times lower, above all where it mixes unlike masses.", "The conductivity is a mean over directions, for the perfect lattice as it is at 0 K, whether or not that survives to this temperature.", "The force constants were fitted to the forces in 140 randomly displaced supercells, with Born charges found by perturbation theory with r²SCAN.", "The strongest bonds set the cubic forces' share, which says little of a loosely held atom.", "The carriers' medians are weighted by the heat that each mode carries, and that of the free path needn't be the product of the other two. These medians follow whichever modes still carry the heat, so more scattering can raise them.", "Branches are counted from the lowest at each wavevector.", "The phonons' mesh has 1,155 wavevectors, and a listed mode's share of the heat is that of all its equivalent wavevectors together. The modes nearest Γ also stand for the longer waves that the mesh misses, so their shares, and those of the lowest frequencies, depend on the mesh. The four-phonon rates are sampled at random, so the lifetime and share of a mode that is scattered mostly that way can be far off.", "Tunnelling between branches is in the conductivity, and is left out of the shares of the heat and of the medians.", "An element's sites are numbered in the order in which the structure lists them.", "Wavevectors q are in the reciprocal axes of the conventional cell.", "The remaining notes are on the crystal's structure and ground state.", "The gap in r²SCAN is typically 20 to 30% too narrow, by our tests."], "values": {"conductivity_W_per_m_K": 10, "conductivity_by_axis_W_per_m_K": {"a": 14, "b": 9.4, "c": 8.5}, "isotopically_pure_conductivity_W_per_m_K": 11, "conductivity_in_100_nm_grains_W_per_m_K": 6.9, "conductivity_by_axis_within_one_100_nm_grain_W_per_m_K": {"a": 9.1, "b": 5.9, "c": 5.8}, "frequency_below_which_heat_is_carried_in_100_nm_grains_cm-1": {"50%": 159, "90%": 388}, "percent_of_heat_by_the_lowest_three_branches_in_100_nm_grains": 61, "lattice_thermal_diffusivity_mm2_per_s": 3.4, "isochoric_heat_capacity_MJ_per_m3_K": 3.07, "heat_carriers": {"median_free_path_nm": 32, "median_speed_km_per_s": 5.3, "median_lifetime_ps": 4.9, "percent_of_heat_capacity_that_carries_half_the_heat": 0.58}, "frequency_below_which_heat_is_carried_cm-1": {"50%": 112, "90%": 346}, "percent_of_heat_by_frequency_cm-1": {"0 to 50": 16, "50 to 100": 32, "100 to 150": 17, "150 to 200": 10, "200 to 250": 5, "250 to 300": 5, "300 to 350": 5, "350 to 400": 4, "400 to 450": 3, "over 450": 3}, "percent_of_heat_by_branch": {"1": 15, "2": 42, "3": 17, "4": 2, "5": 2, "6": 2, "7 to 24": 20}, "modes_that_carry_the_most_heat": [{"branch": 2, "at": "q = (1/15, 0, 0)", "equivalent_wavevectors": 2, "frequency_cm-1": 42, "speed_km_per_s": 5.8, "lifetime_ps": 110, "percent_of_heat": 6.0}, {"branch": 2, "at": "q = (1/15, 1/11, 1/7)", "equivalent_wavevectors": 8, "frequency_cm-1": 74, "speed_km_per_s": 5.7, "lifetime_ps": 28, "percent_of_heat": 4.5}, {"branch": 2, "at": "q = (1/15, 0, 1/7)", "equivalent_wavevectors": 4, "frequency_cm-1": 63, "speed_km_per_s": 5.7, "lifetime_ps": 43, "percent_of_heat": 4.0}, {"branch": 1, "at": "q = (0, 1/11, 0)", "equivalent_wavevectors": 2, "frequency_cm-1": 40, "speed_km_per_s": 5.7, "lifetime_ps": 62, "percent_of_heat": 3.7}, {"branch": 2, "at": "q = (0, 1/11, 0)", "equivalent_wavevectors": 2, "frequency_cm-1": 40, "speed_km_per_s": 5.7, "lifetime_ps": 62, "percent_of_heat": 3.7}, {"branch": 3, "at": "q = (1/15, 1/11, 0)", "equivalent_wavevectors": 4, "frequency_cm-1": 92, "speed_km_per_s": 9.1, "lifetime_ps": 12, "percent_of_heat": 2.7}, {"branch": 3, "at": "q = (0, 1/11, 1/7)", "equivalent_wavevectors": 4, "frequency_cm-1": 96, "speed_km_per_s": 9.2, "lifetime_ps": 12, "percent_of_heat": 2.7}, {"branch": 1, "at": "q = (1/15, 0, 1/7)", "equivalent_wavevectors": 4, "frequency_cm-1": 61, "speed_km_per_s": 5.6, "lifetime_ps": 30, "percent_of_heat": 2.6}], "heat_capacity_weighted_anharmonic_linewidth_percent_of_frequency": 2.7, "that_linewidth_without_four_phonon_scattering_percent": 1.6, "cubic_forces_at_classical_thermal_displacements_percent_of_harmonic": 13, "four_phonon_percent_of_heat_carrying_phonons_scattering": 16, "tunnelling_percent_of_conductivity": 6}, "structure": {"cell": {"a": 3.067, "b": 4.426, "c": 6.198}, "sites": [["Ca", "1a", 0, 0, 0], ["Mg", "1c", 0, 0, 0.5], ["Mg", "2t", 0.5, 0.5, 0.2617], ["O", "1e", 0, 0.5, 0], ["O", "1g", 0, 0.5, 0.5], ["O", "2s", 0.5, 0, 0.2734]], "relaxed_in": "r²SCAN", "starting_structure": "a calculated one from the Open Quantum Materials Database"}, "ground_state": {"method": "r²SCAN", "program": "dft", "energy_above_hull_meV_per_atom": 101, "magnetic_order": "none"}, "notes_on_the_results": {"notes": ["The conductivity would be 30% higher without four-phonon scattering, and 1% lower in the relaxation-time approximation.", "Our own correction for the longest sound waves, which phono3py's mesh samples poorly, gives 14% of the conductivity.", "The grains' walls are taken to scatter every phonon. The conductivity in grains includes 0.64 W/(m K) of tunnelling, which was calculated again with the walls' scattering added to the modes' widths. The values by axis within one grain include tunnelling.", "Tunnelling isn't calculated again for the mean values without four-phonon scattering and with one isotope of each element, but is held at 0.63 W/(m K).", "By the fitted force constants, the lowest optical mode at Γ is 151 cm⁻¹, moving the atoms mostly along a, with 91% of its kinetic energy on O (90% on O1); and the lowest mode of the waves that double the cell, at q = (0, 0, 1/2), is 125 cm⁻¹, moving the atoms mostly along a, with 65% of its kinetic energy on O (55% on O1), 22% on Ca and 13% on Mg (13% on Mg2). A mode can be low because its atoms are heavy, so these shares needn't show which atom is held most loosely.", "A separate calculation of its harmonic spectrum, by frozen waves, found no imaginary mode at its own wavevectors."]}, "run_times": {"this_property": ["Drawing of randomly displaced supercells: 1 s on 4 vCPUs (AMD EPYC).", "r²SCAN single point, 142 runs: from 5 s (24 atoms, 12 k-points) to 16 s (40 atoms, 12 k-points) on 4 vCPUs (AMD EPYC), summing to 23 min.", "r²SCAN single point, 2 runs (40 atoms, 24 k-points): 6 to 11 s each on 16 vCPUs (AMD EPYC).", "r²SCAN DFPT permittivity and Born charges with their ground state (8 atoms, 108 k-points, further k-points of its own for the field's response): 15 s on 4 vCPUs (AMD EPYC).", "phono3py and FourPhonon, phonon Boltzmann transport with three-phonon scattering and randomly sampled four-phonon processes, after a fit of force constants to given forces (8 atoms, 1,155 three-phonon q-points): 2.9 min on 16 vCPUs (AMD EPYC).", "Together these used 2.4 vCPU-hours."]}}